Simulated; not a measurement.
{"formula": "NaBaPdH3", "space_group": "P6_3/mmc", "property": "refractive index and optical absorption", "method": {"name": "r²SCAN by independent particles, moved to HSE06's gap, without excitons, local fields, phonons or spin–orbit coupling", "program": "dft", "known_error": "In our tests on 54 crystals with direct gaps over 1.2 eV, it missed the refractive index measured below the gap by 3% on average, while Abbe numbers were about a quarter too high, and absorption near the edge was often only half the measured."}, "notes": ["The onsets share the error of HSE06's gap. In our tests on nine compounds of Pd, Pt or Ir without moments, none an oxide, fluoride or chloride, HSE06 missed the measured gap by 0.3 eV on average, either way.", "Coordinates of k are in the reciprocal axes of the conventional cell.", "The remaining notes are on the crystal's structure and ground state.", "The gap in r²SCAN is typically 20 to 30% too narrow, by our tests."], "caution": "Some of these results are doubtful; see the notes after them.", "values": {"refractive_index_at_long_wavelengths": 2.3, "electronic_permittivity": 5.31, "refractive_index_at_589_nm": 2.5, "refractive_index_at_589_nm_by_polarisation": {"across c": 2.4, "along c": 2.69}, "birefringence_at_long_wavelengths": 0.227, "birefringence_at_589_nm": 0.294, "abbe_number": null, "onset_of_direct_absorption_at_1_per_μm_eV": 2.89, "onset_above_band_gap_eV": 0.55, "onset_of_direct_absorption_at_10_per_μm_eV": 3.19, "direct_absorption_at_589_nm_per_μm": 0, "efficiency_of_an_ideal_solar_cell_0.5_μm_thick_by_direct_absorption_percent": 4.6}, "structure": {"cell": {"a": 6.066, "c": 6.055}, "sites": [["Na", "2a", 0, 0, 0], ["Ba", "2c", "1/3", "2/3", 0.25], ["Pd", "2d", "1/3", "2/3", 0.75], ["H", "6h", 0.8312, 0.6624, 0.25]], "relaxed_in": "r²SCAN", "starting_structure": "a measured one from the Crystallography Open Database"}, "ground_state": {"method": "r²SCAN", "program": "dft", "energy_above_hull_meV_per_atom": 0, "magnetic_order": "none"}, "notes_on_the_results": {"notes": ["Every transition is moved up by 0.55 eV, which makes the least direct gap 2.76 eV, as in HSE06. The band gap in HSE06 is 2.34 eV, and without phonons nothing is absorbed between the two.", "The transition across r²SCAN's least direct gap, at a point near k = (0.49, 0, 0.39), is forbidden or nearly so: its Kane energy 2|p|²/m is under 0.01 eV. The first transition at that point whose mean Kane energy is 1 eV or more lies 1.01 eV higher.", "Some polarisation reaches 1 per μm at 2.88 eV, and at 3.17 eV all of them do, a spread of 0.29 eV. By axis, it is first reached at 2.88 eV across c and 3.17 eV along c.", "Up to 10 eV, the mean ε₂, smoothed, has peaks of 12 at 4.1 eV and 5.2 at 7.8 eV.", "The mean index rises by 0.1980 from 656 to 486 nm, for an Abbe number of 7.6, which doesn't count, since with phonons the crystal would absorb some of that light across its indirect gap.", "Sunlight (AM1.5G) offers 8.3 mA/cm² above the band gap of 2.34 eV, of which a film 500 nm thick on a mirror, with no reflection at its front, absorbs 2.5 by direct transitions. With only the radiative loss of a perfect absorber with that gap, a film's efficiency would be 4.6%. With so indirect a gap a real film also absorbs with a phonon's help, as silicon does, and could be far more efficient."]}, "run_times": {"this_property": ["HSE06 single point with band energies (12 atoms, 4×4×4 k-mesh, bands at 6 k-points): 25 s on 16 vCPUs (AMD EPYC).", "r²SCAN single point with independent-particle optics, 2 runs (12 atoms, 5×5×5 k-mesh): 9 s (1 k-point for the optics, 39 empty bands) and 3.0 min (60 empty bands) on 4 vCPUs (AMD EPYC).", "Together these used 19 vCPU-minutes."]}}